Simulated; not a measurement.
{"series": "Ta in the voids of amorphous conductors", "what_changes": "the host", "about": "These values are gathered from the members' own records, and the series may have further members that aren't given here. A pair of members is compared in the methods that have both. The methods disagree on it if two put it in opposite orders, each by more than any stated margin, and it's otherwise too close to tell if one is within that margin. Signs are counted likewise. A percentage is null where the mean size is within the margin. Agreement between methods doesn't show that they're right.", "quantities": [{"quantity": "the mean solution energy of an extra atom that was put into a void, against its element, in eV", "methods_and_checks": [{"for": ["amorphous Al₆₀Ti₄₀", "amorphous Co₅₀Ta₅₀", "amorphous Co₅₀Ti₅₀", "amorphous Co₅₀Zr₅₀", "amorphous Co₅₅W₄₅", "amorphous Cu₅₀Ta₅₀", "amorphous Cu₅₀Zr₅₀", "amorphous Ir₄₅Ta₅₅", "amorphous Ni₅₀Ta₅₀", "amorphous Ni₅₀Zr₅₀", "amorphous Ni₅₅W₄₅", "amorphous Ni₆₀Nb₄₀", "amorphous Ru₅₀Ta₅₀", "amorphous Ru₅₀Ti₅₀", "amorphous Ru₇₀Ta₃₀", "amorphous Ti₆₀Ni₄₀"], "about": "Plane-wave PAW DFT, on paths that a learned potential proposed, in cells of 100 to 120 atoms that learned potentials quenched. The other methods are single points on them, and PBEsol's and RPBE's are scaled to their own volumes. This missed its check. In 16 scored cases in glasses of metals alone, the main method's mean barrier was on average 48% from the measured activation energy of diffusion (Hahn et al., 1987; Dörner and Mehrer, 1991; Sharma et al., 1994; Faupel et al., 2003; Rigoni et al., 2024), and too low in all, where our mark was 20%. So these single hops' barriers and rates shouldn't be taken for those of long-range diffusion. Changes between guests in one glass were off by a mean of 0.18 eV, or 65% of their measured size, and 8 of the 8 over 0.3 eV had the right sign. Ag's mean barrier in CuZr was 32% over a doubtful measurement that we had set aside beforehand. No solution energy was checked. Sites differ, so in nitrides and carbides a case's mean solution energy has a standard error of about 0.24 eV (34% of its typical size), and its mean barrier one of 0.23 eV (18%). In other hosts those are 0.16 eV (26%) and 0.18 eV (16%)."}, {"for": ["amorphous Co₂₀Fe₆₀B₂₀", "amorphous Co₆₉W₁₄P₁₇", "amorphous Ni₈₀P₂₀", "amorphous Pd₈₀Si₂₀", "amorphous Ru₇₂B₂₈", "amorphous Ru₈₀P₂₀"], "about": "Plane-wave PAW DFT, on paths that a learned potential proposed, in cells of 100 to 120 atoms that learned potentials quenched. The other methods are single points on them, and PBEsol's and RPBE's are scaled to their own volumes. This missed its check. In 16 scored cases in Pd–Cu–Si and Fe–Ni–B glasses, the main method's mean barrier was on average 58% from the measured activation energy of diffusion (as tabulated by Faupel et al., Rev. Mod. Phys., 2003), and too low in all, where our mark was 25%. So these single hops' barriers and rates shouldn't be taken for those of long-range diffusion. Changes between guests in one glass were off by a mean of 0.84 eV, or 95% of their measured size, and 29 of the 45 over 0.3 eV had the right sign. No solution energy was checked. Sites differ, so in nitrides and carbides a case's mean solution energy has a standard error of about 0.24 eV (34% of its typical size), and its mean barrier one of 0.23 eV (18%). In other hosts those are 0.16 eV (26%) and 0.18 eV (16%)."}, {"for": ["amorphous Hf₄₁Si₁₁N₄₈", "amorphous MoN", "amorphous Mo₂C", "amorphous NbN", "amorphous Ru₃₇Ta₃₇N₂₆", "amorphous Ru₄₆W₂₈N₂₆", "amorphous TaB₂", "amorphous TaC", "amorphous TaN", "amorphous Ta₂N", "amorphous Ta₃₆Si₁₄N₅₀", "amorphous Ta₃₉Al₁₄N₄₇", "amorphous Ta₄N", "amorphous Ta₄N₅", "amorphous Ta₄₀W₃₅Si₂₅", "amorphous Ta₅₀C₂₅N₂₅", "amorphous Ta₅₀N₃₂O₁₈", "amorphous Ta₅₀Si₂₀N₃₀", "amorphous Ta₇₅Si₂₅", "amorphous TiB₂", "amorphous TiN", "amorphous TiSi", "amorphous Ti₃₅Al₁₅N₅₀", "amorphous Ti₃₅Si₂₂N₄₃", "amorphous Ti₃₇Al₂₇C₃₆", "amorphous Ti₃₈B₂₅N₃₇", "amorphous Ti₄₂C₁₇N₄₁", "amorphous Ti₄₂Si₈N₅₀", "amorphous Ti₄₇N₃₃O₂₀", "amorphous VN", "amorphous WN", "amorphous WSi₂", "amorphous W₂N", "amorphous W₃₆Si₁₄N₅₀", "amorphous W₃₉Si₂₃N₃₈", "amorphous W₄N", "amorphous W₅₀Si₂₀N₃₀", "amorphous W₆₄B₂₀N₁₆", "amorphous ZrB₂", "amorphous Zr₄₁Si₁₁N₄₈"], "about": "Plane-wave PAW DFT, on paths that a learned potential proposed, in cells of 100 to 120 atoms that learned potentials quenched. The other methods are single points on them, and PBEsol's and RPBE's are scaled to their own volumes. This missed its check. It rests on three loose measurements of Cu's activation energy, with a mark of 25% on average. The last probably includes the energy of solution, and our mean top over the element is 58% under it. We found no value that we could use for amorphous Ta–N, Ta–Si–N, Ti–Si–N, W–N or a carbide. In 32 scored cases in metallic glasses the same barrier was on average 53% off, and too low in all. So these single hops' barriers and rates shouldn't be taken for those of long-range diffusion. No solution energy was checked. Sites differ, so in nitrides and carbides a case's mean solution energy has a standard error of about 0.24 eV (34% of its typical size), and its mean barrier one of 0.23 eV (18%). In other hosts those are 0.16 eV (26%) and 0.18 eV (16%)."}], "members": [{"member": "amorphous Al₆₀Ti₄₀"}, {"member": "amorphous Co₂₀Fe₆₀B₂₀"}, {"member": "amorphous Co₅₀Ta₅₀"}, {"member": "amorphous Co₅₀Ti₅₀"}, {"member": "amorphous Co₅₀Zr₅₀"}, {"member": "amorphous Co₅₅W₄₅"}, {"member": "amorphous Co₆₉W₁₄P₁₇"}, {"member": "amorphous Cu₅₀Ta₅₀", "note": "In 5 of 6 places it took a host atom's site.", "r²SCAN": 0.78, "PBEsol": 0.77, "RPBE": 0.79}, {"member": "amorphous Cu₅₀Zr₅₀", "note": "In 1 of 6 places it took a host atom's site.", "r²SCAN": 1.21, "PBEsol": 1.15, "RPBE": 1.12}, {"member": "amorphous Hf₄₁Si₁₁N₄₈", "note": "In 1 of 6 places it took a host atom's site. Its record has doubts on 1 of 6 places.", "PBEsol": 0.13, "RPBE": 0.87}, {"member": "amorphous Ir₄₅Ta₅₅", "note": "In 2 of 6 places it took a host atom's site. Its record has doubts on 1 of 6 places.", "r²SCAN": 0.5, "RPBE": 0.45}, {"member": "amorphous MoN"}, {"member": "amorphous Mo₂C", "note": "In 1 of 6 places it took a host atom's site. Its record has doubts on 2 of 6 places.", "r²SCAN": 0.46, "PBEsol": 0.4, "RPBE": 0.47}, {"member": "amorphous NbN", "note": "In 1 of 6 places it took a host atom's site. Its record has doubts on 3 of 6 places.", "r²SCAN": -0.05, "PBEsol": -0.36, "RPBE": 0.2}, {"member": "amorphous Ni₅₀Ta₅₀", "note": "In 5 of 6 places it took a host atom's site. Its record has doubts on 1 of 6 places.", "r²SCAN": 0.89, "PBEsol": 0.85, "RPBE": 0.82}, {"member": "amorphous Ni₅₀Zr₅₀", "note": "In 2 of 6 places it took a host atom's site.", "r²SCAN": 0.62, "PBEsol": 0.62, "RPBE": 0.66}, {"member": "amorphous Ni₅₅W₄₅", "note": "In 6 of 6 places it took a host atom's site.", "RPBE": -0.33}, {"member": "amorphous Ni₆₀Nb₄₀", "note": "In 5 of 6 places it took a host atom's site.", "r²SCAN": 0.63, "PBEsol": 0.62}, {"member": "amorphous Ni₈₀P₂₀"}, {"member": "amorphous Pd₈₀Si₂₀", "note": "In 3 of 6 places it took a host atom's site. Its record has doubts on 1 of 6 places.", "r²SCAN": -0.27, "PBEsol": -0.48, "RPBE": -0.34}, {"member": "amorphous Ru₃₇Ta₃₇N₂₆", "note": "In 2 of 6 places it took a host atom's site.", "PBEsol": -0.06}, {"member": "amorphous Ru₄₆W₂₈N₂₆", "note": "In 1 of 6 places it took a host atom's site. Its record has doubts on 2 of 6 places.", "r²SCAN": -1.27, "PBEsol": -1.14, "RPBE": -0.95}, {"member": "amorphous Ru₅₀Ta₅₀", "note": "In 2 of 6 places it took a host atom's site.", "r²SCAN": 0.68}, {"member": "amorphous Ru₅₀Ti₅₀", "note": "4 of 6 places gave a value. In 2 of 6 places it took a host atom's site. Its record has doubts on 1 of 6 places.", "PBEsol": 0.38, "RPBE": 0.41}, {"member": "amorphous Ru₇₀Ta₃₀", "note": "In 3 of 6 places it took a host atom's site. Its record has doubts on 1 of 6 places.", "r²SCAN": -0.52, "PBEsol": -0.5, "RPBE": -0.48}, {"member": "amorphous Ru₇₂B₂₈", "note": "In 4 of 6 places it took a host atom's site. Its record has doubts on 1 of 6 places.", "r²SCAN": -0.55, "PBEsol": -0.37, "RPBE": -0.46}, {"member": "amorphous Ru₈₀P₂₀", "note": "In 1 of 6 places it took a host atom's site. Its record has doubts on 1 of 6 places.", "PBEsol": -0.29, "RPBE": -0.28}, {"member": "amorphous TaB₂", "note": "In 1 of 6 places it took a host atom's site.", "PBEsol": -0.37}, {"member": "amorphous TaC", "note": "In 1 of 6 places it took a host atom's site. Its record has doubts on 2 of 6 places.", "PBEsol": -1.38, "RPBE": -0.81}, {"member": "amorphous TaN", "note": "Its record has doubts on 1 of 6 places.", "r²SCAN": 0.27, "PBEsol": -0.21, "RPBE": 0.49}, {"member": "amorphous Ta₂N", "note": "In 1 of 6 places it took a host atom's site. Its record has doubts on 5 of 6 places.", "RPBE": 0.25}, {"member": "amorphous Ta₃₆Si₁₄N₅₀", "note": "Its record has doubts on 3 of 6 places.", "r²SCAN": -0.51, "PBEsol": -1.02, "RPBE": -0.32}, {"member": "amorphous Ta₃₉Al₁₄N₄₇", "note": "In 2 of 6 places it took a host atom's site.", "r²SCAN": 1.18, "PBEsol": 0.85, "RPBE": 1.18}, {"member": "amorphous Ta₄N", "note": "In 1 of 6 places it took a host atom's site. Its record has doubts on 1 of 6 places.", "PBEsol": 0.13, "RPBE": 0.24}, {"member": "amorphous Ta₄N₅"}, {"member": "amorphous Ta₄₀W₃₅Si₂₅", "note": "In 2 of 6 places it took a host atom's site. Its record has doubts on 3 of 6 places.", "r²SCAN": 1.24, "PBEsol": 1.18, "RPBE": 1.19}, {"member": "amorphous Ta₅₀C₂₅N₂₅", "note": "Its record has doubts on 3 of 6 places.", "PBEsol": -0.66}, {"member": "amorphous Ta₅₀N₃₂O₁₈", "note": "Its record has doubts on 1 of 6 places.", "PBEsol": -0.34, "RPBE": 0.37}, {"member": "amorphous Ta₅₀Si₂₀N₃₀", "note": "In 2 of 6 places it took a host atom's site. Its record has doubts on 2 of 6 places.", "PBEsol": 0.02, "RPBE": 0.2}, {"member": "amorphous Ta₇₅Si₂₅", "note": "In 3 of 6 places it took a host atom's site. Its record has doubts on 1 of 6 places.", "r²SCAN": 1.5, "PBEsol": 1.47, "RPBE": 1.43}, {"member": "amorphous TiB₂", "note": "In 1 of 6 places it took a host atom's site. Its record has doubts on 3 of 6 places.", "r²SCAN": -1.17, "PBEsol": -1.45, "RPBE": -1.09}, {"member": "amorphous TiN", "note": "Its record has doubts on 1 of 4 places.", "PBEsol": -0.34}, {"member": "amorphous TiSi", "note": "In 2 of 6 places it took a host atom's site.", "PBEsol": -0.02}, {"member": "amorphous Ti₃₅Al₁₅N₅₀", "note": "In 1 of 6 places it took a host atom's site. Its record has doubts on 1 of 6 places.", "r²SCAN": 0.31, "RPBE": 0.36}, {"member": "amorphous Ti₃₅Si₂₂N₄₃"}, {"member": "amorphous Ti₃₇Al₂₇C₃₆", "note": "In 3 of 6 places it took a host atom's site."}, {"member": "amorphous Ti₃₈B₂₅N₃₇", "note": "In 1 of 6 places it took a host atom's site. Its record has doubts on 1 of 6 places.", "PBEsol": -0.79}, {"member": "amorphous Ti₄₂C₁₇N₄₁", "note": "In 1 of 6 places it took a host atom's site.", "r²SCAN": -0.67, "PBEsol": -1.39, "RPBE": -0.55}, {"member": "amorphous Ti₄₂Si₈N₅₀", "PBEsol": -1.01, "RPBE": -0.24}, {"member": "amorphous Ti₄₇N₃₃O₂₀", "note": "In 1 of 6 places it took a host atom's site. Its record has doubts on 1 of 6 places.", "r²SCAN": 0.45, "RPBE": 0.77}, {"member": "amorphous Ti₆₀Ni₄₀"}, {"member": "amorphous VN"}, {"member": "amorphous WN", "note": "In 1 of 6 places it took a host atom's site.", "r²SCAN": -1.48, "PBEsol": -1.91, "RPBE": -1.2}, {"member": "amorphous WSi₂", "note": "In 1 of 6 places it took a host atom's site. Its record has doubts on 1 of 6 places.", "r²SCAN": -0.6, "PBEsol": -0.7, "RPBE": -0.58}, {"member": "amorphous W₂N", "note": "In 2 of 6 places it took a host atom's site. Its record has doubts on 4 of 6 places.", "PBEsol": -0.71, "RPBE": -0.32}, {"member": "amorphous W₃₆Si₁₄N₅₀", "note": "In 1 of 6 places it took a host atom's site. Its record has doubts on 2 of 6 places.", "r²SCAN": -1.48, "PBEsol": -1.61, "RPBE": -0.92}, {"member": "amorphous W₃₉Si₂₃N₃₈", "note": "Its record has doubts on 4 of 6 places.", "PBEsol": -1.17, "RPBE": -0.56}, {"member": "amorphous W₄N", "note": "In 3 of 6 places it took a host atom's site.", "PBEsol": 0.2, "RPBE": 0.42}, {"member": "amorphous W₅₀Si₂₀N₃₀", "note": "In 1 of 6 places it took a host atom's site. Its record has doubts on 5 of 6 places.", "r²SCAN": -0.97, "PBEsol": -1.12, "RPBE": -0.78}, {"member": "amorphous W₆₄B₂₀N₁₆", "note": "In 1 of 6 places it took a host atom's site. Its record has doubts on 1 of 6 places.", "PBEsol": -0.18, "RPBE": 0.03}, {"member": "amorphous ZrB₂", "note": "In 3 of 6 places it took a host atom's site. Its record has doubts on 1 of 6 places."}, {"member": "amorphous Zr₄₁Si₁₁N₄₈", "note": "Its record has doubts on 3 of 6 places.", "r²SCAN": 0.55, "PBEsol": -0.01}]}, {"quantity": "the mean barrier of the lowest single hop that was found from where it came to rest, in eV", "methods_and_checks": [{"for": ["amorphous Al₆₀Ti₄₀", "amorphous Co₅₀Ta₅₀", "amorphous Co₅₀Ti₅₀", "amorphous Co₅₀Zr₅₀", "amorphous Co₅₅W₄₅", "amorphous Cu₅₀Ta₅₀", "amorphous Cu₅₀Zr₅₀", "amorphous Ir₄₅Ta₅₅", "amorphous Ni₅₀Ta₅₀", "amorphous Ni₅₀Zr₅₀", "amorphous Ni₅₅W₄₅", "amorphous Ni₆₀Nb₄₀", "amorphous Ru₅₀Ta₅₀", "amorphous Ru₅₀Ti₅₀", "amorphous Ru₇₀Ta₃₀", "amorphous Ti₆₀Ni₄₀"], "about": "Plane-wave PAW DFT, on paths that a learned potential proposed, in cells of 100 to 120 atoms that learned potentials quenched. The other methods are single points on them, and PBEsol's and RPBE's are scaled to their own volumes. This missed its check. In 16 scored cases in glasses of metals alone, the main method's mean barrier was on average 48% from the measured activation energy of diffusion (Hahn et al., 1987; Dörner and Mehrer, 1991; Sharma et al., 1994; Faupel et al., 2003; Rigoni et al., 2024), and too low in all, where our mark was 20%. So these single hops' barriers and rates shouldn't be taken for those of long-range diffusion. Changes between guests in one glass were off by a mean of 0.18 eV, or 65% of their measured size, and 8 of the 8 over 0.3 eV had the right sign. Ag's mean barrier in CuZr was 32% over a doubtful measurement that we had set aside beforehand. No solution energy was checked. Sites differ, so in nitrides and carbides a case's mean solution energy has a standard error of about 0.24 eV (34% of its typical size), and its mean barrier one of 0.23 eV (18%). In other hosts those are 0.16 eV (26%) and 0.18 eV (16%)."}, {"for": ["amorphous Co₂₀Fe₆₀B₂₀", "amorphous Co₆₉W₁₄P₁₇", "amorphous Ni₈₀P₂₀", "amorphous Pd₈₀Si₂₀", "amorphous Ru₇₂B₂₈", "amorphous Ru₈₀P₂₀"], "about": "Plane-wave PAW DFT, on paths that a learned potential proposed, in cells of 100 to 120 atoms that learned potentials quenched. The other methods are single points on them, and PBEsol's and RPBE's are scaled to their own volumes. This missed its check. In 16 scored cases in Pd–Cu–Si and Fe–Ni–B glasses, the main method's mean barrier was on average 58% from the measured activation energy of diffusion (as tabulated by Faupel et al., Rev. Mod. Phys., 2003), and too low in all, where our mark was 25%. So these single hops' barriers and rates shouldn't be taken for those of long-range diffusion. Changes between guests in one glass were off by a mean of 0.84 eV, or 95% of their measured size, and 29 of the 45 over 0.3 eV had the right sign. No solution energy was checked. Sites differ, so in nitrides and carbides a case's mean solution energy has a standard error of about 0.24 eV (34% of its typical size), and its mean barrier one of 0.23 eV (18%). In other hosts those are 0.16 eV (26%) and 0.18 eV (16%)."}, {"for": ["amorphous Hf₄₁Si₁₁N₄₈", "amorphous MoN", "amorphous Mo₂C", "amorphous NbN", "amorphous Ru₃₇Ta₃₇N₂₆", "amorphous Ru₄₆W₂₈N₂₆", "amorphous TaB₂", "amorphous TaC", "amorphous TaN", "amorphous Ta₂N", "amorphous Ta₃₆Si₁₄N₅₀", "amorphous Ta₃₉Al₁₄N₄₇", "amorphous Ta₄N", "amorphous Ta₄N₅", "amorphous Ta₄₀W₃₅Si₂₅", "amorphous Ta₅₀C₂₅N₂₅", "amorphous Ta₅₀N₃₂O₁₈", "amorphous Ta₅₀Si₂₀N₃₀", "amorphous Ta₇₅Si₂₅", "amorphous TiB₂", "amorphous TiN", "amorphous TiSi", "amorphous Ti₃₅Al₁₅N₅₀", "amorphous Ti₃₅Si₂₂N₄₃", "amorphous Ti₃₇Al₂₇C₃₆", "amorphous Ti₃₈B₂₅N₃₇", "amorphous Ti₄₂C₁₇N₄₁", "amorphous Ti₄₂Si₈N₅₀", "amorphous Ti₄₇N₃₃O₂₀", "amorphous VN", "amorphous WN", "amorphous WSi₂", "amorphous W₂N", "amorphous W₃₆Si₁₄N₅₀", "amorphous W₃₉Si₂₃N₃₈", "amorphous W₄N", "amorphous W₅₀Si₂₀N₃₀", "amorphous W₆₄B₂₀N₁₆", "amorphous ZrB₂", "amorphous Zr₄₁Si₁₁N₄₈"], "about": "Plane-wave PAW DFT, on paths that a learned potential proposed, in cells of 100 to 120 atoms that learned potentials quenched. The other methods are single points on them, and PBEsol's and RPBE's are scaled to their own volumes. This missed its check. It rests on three loose measurements of Cu's activation energy, with a mark of 25% on average. The last probably includes the energy of solution, and our mean top over the element is 58% under it. We found no value that we could use for amorphous Ta–N, Ta–Si–N, Ti–Si–N, W–N or a carbide. In 32 scored cases in metallic glasses the same barrier was on average 53% off, and too low in all. So these single hops' barriers and rates shouldn't be taken for those of long-range diffusion. No solution energy was checked. Sites differ, so in nitrides and carbides a case's mean solution energy has a standard error of about 0.24 eV (34% of its typical size), and its mean barrier one of 0.23 eV (18%). In other hosts those are 0.16 eV (26%) and 0.18 eV (16%)."}], "members": [{"member": "amorphous Al₆₀Ti₄₀"}, {"member": "amorphous Co₂₀Fe₆₀B₂₀"}, {"member": "amorphous Co₅₀Ta₅₀"}, {"member": "amorphous Co₅₀Ti₅₀"}, {"member": "amorphous Co₅₀Zr₅₀"}, {"member": "amorphous Co₅₅W₄₅"}, {"member": "amorphous Co₆₉W₁₄P₁₇"}, {"member": "amorphous Cu₅₀Ta₅₀", "note": "In 5 of 6 places it took a host atom's site.", "r²SCAN": 1.45, "PBEsol": 1.43, "RPBE": 1.26}, {"member": "amorphous Cu₅₀Zr₅₀", "note": "In 1 of 6 places it took a host atom's site.", "PBEsol": 0.92, "RPBE": 0.84}, {"member": "amorphous Hf₄₁Si₁₁N₄₈", "note": "In 1 of 6 places it took a host atom's site. Its record has doubts on 1 of 6 places.", "r²SCAN": 1.46, "RPBE": 1.31}, {"member": "amorphous Ir₄₅Ta₅₅", "note": "In 2 of 6 places it took a host atom's site. Its record has doubts on 1 of 6 places.", "r²SCAN": 1.33, "PBEsol": 1.28, "RPBE": 1.21}, {"member": "amorphous MoN", "note": "In 2 of 6 places it took a host atom's site. Its record has doubts on 2 of 6 places.", "r²SCAN": 1.85, "PBEsol": 1.9, "RPBE": 1.72}, {"member": "amorphous Mo₂C", "note": "In 1 of 6 places it took a host atom's site. Its record has doubts on 2 of 6 places.", "r²SCAN": 2.32, "PBEsol": 2.26, "RPBE": 2.25}, {"member": "amorphous NbN", "note": "In 1 of 6 places it took a host atom's site. Its record has doubts on 3 of 6 places.", "r²SCAN": 2.05, "PBEsol": 2.05, "RPBE": 1.9}, {"member": "amorphous Ni₅₀Ta₅₀", "note": "In 5 of 6 places it took a host atom's site. Its record has doubts on 1 of 6 places.", "r²SCAN": 1.32, "PBEsol": 1.27, "RPBE": 1.17}, {"member": "amorphous Ni₅₀Zr₅₀", "note": "In 2 of 6 places it took a host atom's site.", "r²SCAN": 1.35, "PBEsol": 1.32, "RPBE": 1.22}, {"member": "amorphous Ni₅₅W₄₅", "note": "In 6 of 6 places it took a host atom's site.", "r²SCAN": 2.88, "PBEsol": 2.92, "RPBE": 2.68}, {"member": "amorphous Ni₆₀Nb₄₀", "note": "In 5 of 6 places it took a host atom's site.", "r²SCAN": 1.63, "PBEsol": 1.65, "RPBE": 1.5}, {"member": "amorphous Ni₈₀P₂₀"}, {"member": "amorphous Pd₈₀Si₂₀", "note": "In 3 of 6 places it took a host atom's site. Its record has doubts on 1 of 6 places.", "r²SCAN": 0.98, "PBEsol": 1.09, "RPBE": 0.87}, {"member": "amorphous Ru₃₇Ta₃₇N₂₆", "note": "In 2 of 6 places it took a host atom's site.", "r²SCAN": 2.03, "PBEsol": 2.04, "RPBE": 1.91}, {"member": "amorphous Ru₄₆W₂₈N₂₆", "note": "In 1 of 6 places it took a host atom's site. Its record has doubts on 2 of 6 places.", "r²SCAN": 1.86, "PBEsol": 1.78, "RPBE": 1.73}, {"member": "amorphous Ru₅₀Ta₅₀", "note": "In 2 of 6 places it took a host atom's site.", "r²SCAN": 1.29, "PBEsol": 1.29, "RPBE": 1.2}, {"member": "amorphous Ru₅₀Ti₅₀", "note": "4 of 6 places gave a value. In 2 of 6 places it took a host atom's site. Its record has doubts on 1 of 6 places.", "r²SCAN": 1.26, "PBEsol": 1.31, "RPBE": 1.18}, {"member": "amorphous Ru₇₀Ta₃₀", "note": "In 3 of 6 places it took a host atom's site. Its record has doubts on 1 of 6 places.", "r²SCAN": 1.91, "PBEsol": 1.91, "RPBE": 1.77}, {"member": "amorphous Ru₇₂B₂₈", "note": "In 4 of 6 places it took a host atom's site. Its record has doubts on 1 of 6 places.", "r²SCAN": 2.17, "PBEsol": 2.3, "RPBE": 2.07}, {"member": "amorphous Ru₈₀P₂₀", "note": "In 1 of 6 places it took a host atom's site. Its record has doubts on 1 of 6 places.", "r²SCAN": 1.35, "PBEsol": 1.39, "RPBE": 1.26}, {"member": "amorphous TaB₂", "note": "In 1 of 6 places it took a host atom's site.", "r²SCAN": 2.84, "PBEsol": 2.8, "RPBE": 2.68}, {"member": "amorphous TaC", "note": "In 1 of 6 places it took a host atom's site. Its record has doubts on 2 of 6 places.", "PBEsol": 1.79, "RPBE": 1.62}, {"member": "amorphous TaN", "note": "Its record has doubts on 1 of 6 places.", "r²SCAN": 1.6, "PBEsol": 1.6, "RPBE": 1.43}, {"member": "amorphous Ta₂N", "note": "In 1 of 6 places it took a host atom's site. Its record has doubts on 5 of 6 places.", "r²SCAN": 1.95, "PBEsol": 2.01, "RPBE": 1.69}, {"member": "amorphous Ta₃₆Si₁₄N₅₀", "note": "Its record has doubts on 3 of 6 places.", "r²SCAN": 2.43, "PBEsol": 2.32, "RPBE": 2.22}, {"member": "amorphous Ta₃₉Al₁₄N₄₇", "note": "In 2 of 6 places it took a host atom's site.", "r²SCAN": 1.81, "PBEsol": 1.79, "RPBE": 1.63}, {"member": "amorphous Ta₄N", "note": "In 1 of 6 places it took a host atom's site. Its record has doubts on 1 of 6 places.", "r²SCAN": 2.39, "PBEsol": 2.31, "RPBE": 2.21}, {"member": "amorphous Ta₄N₅", "note": "In 1 of 6 places it took a host atom's site. Its record has doubts on 2 of 6 places.", "r²SCAN": 1.53, "PBEsol": 1.4, "RPBE": 1.29}, {"member": "amorphous Ta₄₀W₃₅Si₂₅", "note": "In 2 of 6 places it took a host atom's site. Its record has doubts on 3 of 6 places.", "r²SCAN": 1.45, "PBEsol": 1.36, "RPBE": 1.37}, {"member": "amorphous Ta₅₀C₂₅N₂₅", "note": "Its record has doubts on 3 of 6 places.", "r²SCAN": 2.64, "PBEsol": 2.55, "RPBE": 2.5}, {"member": "amorphous Ta₅₀N₃₂O₁₈", "note": "Its record has doubts on 1 of 6 places.", "r²SCAN": 1.32, "PBEsol": 1.23, "RPBE": 1.22}, {"member": "amorphous Ta₅₀Si₂₀N₃₀", "note": "In 2 of 6 places it took a host atom's site. Its record has doubts on 2 of 6 places.", "RPBE": 1.45}, {"member": "amorphous Ta₇₅Si₂₅", "note": "In 3 of 6 places it took a host atom's site. Its record has doubts on 1 of 6 places.", "r²SCAN": 1.63, "PBEsol": 1.56, "RPBE": 1.51}, {"member": "amorphous TiB₂", "note": "In 1 of 6 places it took a host atom's site. Its record has doubts on 3 of 6 places.", "r²SCAN": 3.21, "PBEsol": 3.28, "RPBE": 3.02}, {"member": "amorphous TiN", "note": "Its record has doubts on 1 of 4 places.", "PBEsol": 1.96, "RPBE": 1.89}, {"member": "amorphous TiSi", "note": "In 2 of 6 places it took a host atom's site.", "r²SCAN": 1.4, "PBEsol": 1.32, "RPBE": 1.26}, {"member": "amorphous Ti₃₅Al₁₅N₅₀", "note": "5 of 6 places gave a value. In 1 of 6 places it took a host atom's site. Its record has doubts on 1 of 6 places.", "r²SCAN": 2.1, "PBEsol": 1.82, "RPBE": 1.83}, {"member": "amorphous Ti₃₅Si₂₂N₄₃"}, {"member": "amorphous Ti₃₇Al₂₇C₃₆", "note": "In 3 of 6 places it took a host atom's site.", "r²SCAN": 1.55, "PBEsol": 1.49, "RPBE": 1.44}, {"member": "amorphous Ti₃₈B₂₅N₃₇", "note": "In 1 of 6 places it took a host atom's site. Its record has doubts on 1 of 6 places.", "PBEsol": 2.21, "RPBE": 2.06}, {"member": "amorphous Ti₄₂C₁₇N₄₁", "note": "In 1 of 6 places it took a host atom's site.", "r²SCAN": 1.42, "PBEsol": 1.29, "RPBE": 1.37}, {"member": "amorphous Ti₄₂Si₈N₅₀", "r²SCAN": 1.99, "PBEsol": 1.94, "RPBE": 1.84}, {"member": "amorphous Ti₄₇N₃₃O₂₀", "note": "In 1 of 6 places it took a host atom's site. Its record has doubts on 1 of 6 places.", "r²SCAN": 1.46, "PBEsol": 1.5, "RPBE": 1.38}, {"member": "amorphous Ti₆₀Ni₄₀"}, {"member": "amorphous VN"}, {"member": "amorphous WN", "note": "In 1 of 6 places it took a host atom's site.", "r²SCAN": 1.58, "RPBE": 1.5}, {"member": "amorphous WSi₂", "note": "In 1 of 6 places it took a host atom's site. Its record has doubts on 1 of 6 places.", "PBEsol": 1.58, "RPBE": 1.47}, {"member": "amorphous W₂N", "note": "In 2 of 6 places it took a host atom's site. Its record has doubts on 4 of 6 places.", "r²SCAN": 1.8, "PBEsol": 1.77, "RPBE": 1.64}, {"member": "amorphous W₃₆Si₁₄N₅₀", "note": "In 1 of 6 places it took a host atom's site. Its record has doubts on 2 of 6 places.", "r²SCAN": 1.86, "PBEsol": 1.87}, {"member": "amorphous W₃₉Si₂₃N₃₈", "note": "Its record has doubts on 4 of 6 places.", "r²SCAN": 1.78, "PBEsol": 1.82, "RPBE": 1.64}, {"member": "amorphous W₄N", "note": "In 3 of 6 places it took a host atom's site.", "r²SCAN": 2.82, "PBEsol": 2.81, "RPBE": 2.58}, {"member": "amorphous W₅₀Si₂₀N₃₀", "note": "In 1 of 6 places it took a host atom's site. Its record has doubts on 5 of 6 places.", "r²SCAN": 2.67, "PBEsol": 2.57, "RPBE": 2.4}, {"member": "amorphous W₆₄B₂₀N₁₆", "note": "In 1 of 6 places it took a host atom's site. Its record has doubts on 1 of 6 places.", "r²SCAN": 2.51, "PBEsol": 2.45, "RPBE": 2.35}, {"member": "amorphous ZrB₂", "note": "In 3 of 6 places it took a host atom's site. Its record has doubts on 1 of 6 places.", "r²SCAN": 3.0, "PBEsol": 3.11, "RPBE": 2.9}, {"member": "amorphous Zr₄₁Si₁₁N₄₈", "note": "Its record has doubts on 3 of 6 places.", "r²SCAN": 1.33, "PBEsol": 1.09, "RPBE": 1.23}]}, {"quantity": "the mean energy at that hop's top, against the guest's element, in eV", "methods_and_checks": [{"for": ["amorphous Al₆₀Ti₄₀", "amorphous Co₅₀Ta₅₀", "amorphous Co₅₀Ti₅₀", "amorphous Co₅₀Zr₅₀", "amorphous Co₅₅W₄₅", "amorphous Cu₅₀Ta₅₀", "amorphous Cu₅₀Zr₅₀", "amorphous Ir₄₅Ta₅₅", "amorphous Ni₅₀Ta₅₀", "amorphous Ni₅₀Zr₅₀", "amorphous Ni₅₅W₄₅", "amorphous Ni₆₀Nb₄₀", "amorphous Ru₅₀Ta₅₀", "amorphous Ru₅₀Ti₅₀", "amorphous Ru₇₀Ta₃₀", "amorphous Ti₆₀Ni₄₀"], "about": "Plane-wave PAW DFT, on paths that a learned potential proposed, in cells of 100 to 120 atoms that learned potentials quenched. The other methods are single points on them, and PBEsol's and RPBE's are scaled to their own volumes. This missed its check. In 16 scored cases in glasses of metals alone, the main method's mean barrier was on average 48% from the measured activation energy of diffusion (Hahn et al., 1987; Dörner and Mehrer, 1991; Sharma et al., 1994; Faupel et al., 2003; Rigoni et al., 2024), and too low in all, where our mark was 20%. So these single hops' barriers and rates shouldn't be taken for those of long-range diffusion. Changes between guests in one glass were off by a mean of 0.18 eV, or 65% of their measured size, and 8 of the 8 over 0.3 eV had the right sign. Ag's mean barrier in CuZr was 32% over a doubtful measurement that we had set aside beforehand. No solution energy was checked. Sites differ, so in nitrides and carbides a case's mean solution energy has a standard error of about 0.24 eV (34% of its typical size), and its mean barrier one of 0.23 eV (18%). In other hosts those are 0.16 eV (26%) and 0.18 eV (16%)."}, {"for": ["amorphous Co₂₀Fe₆₀B₂₀", "amorphous Co₆₉W₁₄P₁₇", "amorphous Ni₈₀P₂₀", "amorphous Pd₈₀Si₂₀", "amorphous Ru₇₂B₂₈", "amorphous Ru₈₀P₂₀"], "about": "Plane-wave PAW DFT, on paths that a learned potential proposed, in cells of 100 to 120 atoms that learned potentials quenched. The other methods are single points on them, and PBEsol's and RPBE's are scaled to their own volumes. This missed its check. In 16 scored cases in Pd–Cu–Si and Fe–Ni–B glasses, the main method's mean barrier was on average 58% from the measured activation energy of diffusion (as tabulated by Faupel et al., Rev. Mod. Phys., 2003), and too low in all, where our mark was 25%. So these single hops' barriers and rates shouldn't be taken for those of long-range diffusion. Changes between guests in one glass were off by a mean of 0.84 eV, or 95% of their measured size, and 29 of the 45 over 0.3 eV had the right sign. No solution energy was checked. Sites differ, so in nitrides and carbides a case's mean solution energy has a standard error of about 0.24 eV (34% of its typical size), and its mean barrier one of 0.23 eV (18%). In other hosts those are 0.16 eV (26%) and 0.18 eV (16%)."}, {"for": ["amorphous Hf₄₁Si₁₁N₄₈", "amorphous MoN", "amorphous Mo₂C", "amorphous NbN", "amorphous Ru₃₇Ta₃₇N₂₆", "amorphous Ru₄₆W₂₈N₂₆", "amorphous TaB₂", "amorphous TaC", "amorphous TaN", "amorphous Ta₂N", "amorphous Ta₃₆Si₁₄N₅₀", "amorphous Ta₃₉Al₁₄N₄₇", "amorphous Ta₄N", "amorphous Ta₄N₅", "amorphous Ta₄₀W₃₅Si₂₅", "amorphous Ta₅₀C₂₅N₂₅", "amorphous Ta₅₀N₃₂O₁₈", "amorphous Ta₅₀Si₂₀N₃₀", "amorphous Ta₇₅Si₂₅", "amorphous TiB₂", "amorphous TiN", "amorphous TiSi", "amorphous Ti₃₅Al₁₅N₅₀", "amorphous Ti₃₅Si₂₂N₄₃", "amorphous Ti₃₇Al₂₇C₃₆", "amorphous Ti₃₈B₂₅N₃₇", "amorphous Ti₄₂C₁₇N₄₁", "amorphous Ti₄₂Si₈N₅₀", "amorphous Ti₄₇N₃₃O₂₀", "amorphous VN", "amorphous WN", "amorphous WSi₂", "amorphous W₂N", "amorphous W₃₆Si₁₄N₅₀", "amorphous W₃₉Si₂₃N₃₈", "amorphous W₄N", "amorphous W₅₀Si₂₀N₃₀", "amorphous W₆₄B₂₀N₁₆", "amorphous ZrB₂", "amorphous Zr₄₁Si₁₁N₄₈"], "about": "Plane-wave PAW DFT, on paths that a learned potential proposed, in cells of 100 to 120 atoms that learned potentials quenched. The other methods are single points on them, and PBEsol's and RPBE's are scaled to their own volumes. This missed its check. It rests on three loose measurements of Cu's activation energy, with a mark of 25% on average. The last probably includes the energy of solution, and our mean top over the element is 58% under it. We found no value that we could use for amorphous Ta–N, Ta–Si–N, Ti–Si–N, W–N or a carbide. In 32 scored cases in metallic glasses the same barrier was on average 53% off, and too low in all. So these single hops' barriers and rates shouldn't be taken for those of long-range diffusion. No solution energy was checked. Sites differ, so in nitrides and carbides a case's mean solution energy has a standard error of about 0.24 eV (34% of its typical size), and its mean barrier one of 0.23 eV (18%). In other hosts those are 0.16 eV (26%) and 0.18 eV (16%)."}]}]}